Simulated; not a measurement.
{"formula": "Ti2VMo3", "space_group": "Cmmm", "property": "electric field gradients and quadrupole couplings", "method": {"name": "r²SCAN", "program": "dft", "known_error": "In our tests on 74 crystals, 83 quadrupole couplings of various elements lay typically 10% from the measured ones, and within 25% four times in five, though small ones can be far off."}, "notes": ["The gradients are for atoms at rest. Vzz is the tensor's principal value of largest size. A coupling is the size of eQVzz/h, for the isotope's tabulated quadrupole moment Q (Stone, IAEA, INDC(NDS)-0833, 2021). A site's number counts its element's sites in the structure's order."], "caution": "Some of these results are doubtful; see the notes after them.", "values": {"sites": {"Ti1": {"Vzz_1e21_V_per_m2": -0.44, "asymmetry": 0.65, "isotope": "49Ti", "quadrupole_coupling_size_MHz": 2.64, "highest_NQR_line_MHz": 0.541}, "Ti2": {"Vzz_1e21_V_per_m2": 0.6, "asymmetry": 0.82, "isotope": "49Ti", "quadrupole_coupling_size_MHz": 3.56, "highest_NQR_line_MHz": 0.707}, "Ti3": {"Vzz_1e21_V_per_m2": 0.48, "asymmetry": 0.1, "isotope": "49Ti", "quadrupole_coupling_size_MHz": 2.86, "highest_NQR_line_MHz": 0.611}, "V": {"Vzz_1e21_V_per_m2": 0.19, "asymmetry": 0.92, "Vzz_axis": "along b", "isotope": "51V", "quadrupole_coupling_size_MHz": 0.236, "highest_NQR_line_MHz": 0.046}, "Mo1": {"Vzz_1e21_V_per_m2": 0.91, "asymmetry": 0.21, "isotope": "95Mo", "quadrupole_coupling_size_MHz": 0.486, "highest_NQR_line_MHz": 0.144}, "Mo2": {"Vzz_1e21_V_per_m2": 2.61, "asymmetry": 0.89, "isotope": "95Mo", "quadrupole_coupling_size_MHz": 1.39, "highest_NQR_line_MHz": 0.373}}}, "structure": {"cell": {"a": 4.469, "b": 12.983, "c": 6.297}, "sites": [["Ti", "2a", 0, 0, 0], ["Ti", "2d", 0, 0, 0.5], ["Ti", "4i", 0, 0.3337, 0], ["V", "4j", 0, 0.3332, 0.5], ["Mo", "4l", 0, 0.5, 0.2572], ["Mo", "8n", 0, 0.1705, 0.2598]], "relaxed_in": "r²SCAN", "starting_structure": "a calculated one from the Alexandria database"}, "ground_state": {"method": "r²SCAN", "program": "dft", "energy_above_hull_meV_per_atom": 83, "magnetic_order": "none"}, "notes_on_the_results": {"notes": ["At V, a coarser mesh of k-points changes the gradient by 25%.", "By Löwdin's projections, V's d orbitals hold 3.92 electrons, and dxy + dx²−y² − (dxz + dyz)/2 − dz² is −0.05, with z along the axis of Vzz. These counts move charge from anions to cations, so they compare only between sites with like neighbours, and to about 0.03 electron. A positive imbalance makes Vzz more positive, but uneven p orbitals, which aren't counted, often outweigh it.", "At Ti1, Ti2, Ti3, Mo1 and Mo2, a coarser mesh of k-points may change the gradient by up to a quarter, or by 0.04 × 10²¹ V/m² where it is small.", "Where the asymmetry is near 1, Vzz's sign and axis say little."]}, "run_times": {"this_property": ["r²SCAN single point with electric field gradients (12 atoms, 1,050 k-points): 16 s on 16 vCPUs (AMD EPYC).", "r²SCAN single point with electric field gradients (12 atoms, 480 k-points): 29 s on 4 vCPUs (AMD EPYC).", "r²SCAN single point (12 atoms, 480 k-points): 49 s on 4 vCPUs (AMD EPYC).", "Together these used 9.5 vCPU-minutes."]}}